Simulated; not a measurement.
{"formula": "Cs2PaTeI5", "space_group": "I4mm", "property": "band gap", "method": {"name": "HSE06, without phonons or spin–orbit coupling, but for the values that name the coupling", "program": "dft", "known_error": "In our three tests on gaps that end in an empty f level, HSE06 without spin–orbit coupling lay 0 to 1.1 eV above the measured optical gap."}, "notes": ["The change that spin–orbit coupling makes to the gap is from HSE06 made self-consistent with it.", "Coordinates of k are in the reciprocal axes of the conventional cell.", "The remaining notes are on the crystal's structure and ground state.", "Few compounds of Pa have been made, so a missing competing phase is likelier than usual."], "structure": {"cell": {"a": 8.269, "c": 11.866}, "sites": [["Cs", "4b", 0, 0.5, 0], ["Pa", "2a", 0, 0, 0.2381], ["Te", "2a", 0, 0, 0.002], ["I", "2a", 0, 0, 0.4944], ["I", "8c", 0.2551, 0.2551, 0.251]], "relaxed_in": "r²SCAN+rVV10", "starting_structure": "a calculated one from the Alexandria database"}, "values": {"band_gap_eV": 2.03, "gap_type": "indirect", "valence_top_at": "Γ", "conduction_bottom_at": "zone-boundary point k = (0.5, 0, 0.5)", "least_direct_gap_eV": 2.1, "least_direct_gap_at": "Γ", "band_gap_with_spin_orbit_eV": 1.67, "least_direct_gap_with_spin_orbit_eV": 1.79}, "ground_state": {"method": "r²SCAN+rVV10", "program": "dft", "energy_above_hull_meV_per_atom": 48, "band_gap_eV": 1.14, "band_gap_with_spin_orbit_eV": 0.84, "magnetic_order": "none"}, "run_times": {"this_property": ["HSE06 single point with band energies, 2 runs (9 atoms): 45 s (2×2×2 k-mesh, bands at 1 k-point) and 5.7 min (75 k-points, bands at 4 k-points) on 16 vCPUs (Intel Xeon).", "HSE06+SOC single point with band energies (9 atoms, 2×2×2 k-mesh, bands at 1 k-point): 5.5 min on 16 vCPUs (Intel Xeon).", "Together these used 3.2 vCPU-hours."]}}